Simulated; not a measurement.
{"material": "amorphous Ga₀.₇Zr₀.₃O₁.₆₅ on Ge", "family": "amorphous insulators on silicon, germanium and other cubic channels", "design": {"channel": "Ge", "host": "Ga", "guest": "Zr", "share": 0.3, "nitrogen": 0}, "what": "band alignment of amorphous Ga₀.₇Zr₀.₃O₁.₆₅ and Ge(001), as the mean of 10 stacks", "method": "A stack is periodic, with two abrupt interfaces on Ge(001), and has no native oxide, interlayer, hydrogen or fixed charge. The insulator has just enough extra anions to take the electrons of the faces' cut bonds. The insulator was melted and quenched between the faces by the learned potential PET-MAD, with every mass set to 25 u, under restraints that keep the channel whole, its back bonds free of anions, the anions apart and the film unpolarised. Then r²SCAN relaxed it for up to about eight steps at one k-point, with the channel's inner planes held, and lined up the two sides by the potentials at their atoms. The insulator's edges are medians over 6 cells of the glass alone, which PET-MAD quenched and r²SCAN relaxed. They are from PBE0 with 1/ε∞ of exact exchange, in one snapshot of PET-MAD's zero-point and 300 K vibrations. The channel's edges are HSE06's at r²SCAN's lattice, with the valence edge raised as spin–orbit coupling raises r²SCAN's. The code is our DFT code, but for the channel's lattice and spin–orbit shift and the glass's ε∞, which are VASP's. The optical permittivity is from r²SCAN in VASP.", "check_against_measurements": {"summary": "This method failed its check, against internal photoemission from one group on 12 channels and photoemission from seven groups on silicon. Between channels, a change in the insulator's conduction edge over the channel's valence edge was 0.68 eV off (root mean square), where 0.5 was allowed and predicting no change gives 0.70. A change of insulator was 0.69 eV off for electrons, against 0.64, and 0.87 for holes, against 0.92. Without silica, both were about twice as far off as predicting no change. Against internal photoemission, the conduction edges of insulators other than silica lay 0.5 eV too low on silicon, on average, and 0.5 eV too high on germanium. Barriers for holes were 0.7 eV too high on average, and Al₂O₃'s and HfO₂'s on silicon 0.9 to 2.3 eV too high. Nine of the alloy channels weren't compared, SiGe among them. The channel's gap, which the barrier for electrons subtracts, is unchecked, as are the density, the permittivity and the bonds.", "properties": {}}, "caveats": ["The potential feels no long-range field, and it sets where the ions near the interface end up, and so the interface's dipole. Melting eight pairs again in r²SCAN moved their mean barriers by up to 0.7 eV, and the standard errors leave that out.", "A stack has a gap if r²SCAN gives it over 0.3 eV at its one k-point. The others are averaged in, and the mean is unsound if they are the majority.", "By our own rule, a cell is partly crystallised if its cations' strongest Bragg peak is over half a perfect crystal's. Glassy ones have 0.15 to 0.4 of it, and some lie between.", "The hybrid's gaps of these glasses can miss those of real films by about 2 eV either way. Silica's is 9.9 eV against a measured 8.9 (Afanas'ev and Stesmans, 2000)."], "percent_of_stacks_with_a_gap": 100.0, "channel_gap_ev": 0.618, "values": {"electron_barrier_ev": 1.096, "hole_barrier_ev": 3.588, "insulator_gap_ev": 5.301, "density_g_cm3": 5.036, "optical_permittivity": 3.7}, "standard_errors_of_sampling": {"electron_barrier_ev": 0.135, "hole_barrier_ev": 0.13, "insulator_gap_ev": 0.097, "density_g_cm3": 0.093, "optical_permittivity": 0.071}, "standard_deviation_between_stacks_ev": 0.382, "with_the_glass_edges_from": {"r2scan": {"electron_barrier_ev": 0.431, "hole_barrier_ev": 2.438}, "hse06": {"electron_barrier_ev": 0.775, "hole_barrier_ev": 3.202}, "dielectric_dependent_pbe0_at_rest": {"electron_barrier_ev": 1.184, "hole_barrier_ev": 3.769}}, "partly_crystallised_but_counted_with_the_rest": {"stacks": "0 of 10", "cells_of_the_glass": "0 of 6"}, "definitions": "The barrier for holes is the channel's valence edge less the insulator's, and that for electrons is the insulator's conduction edge less the channel's. By our own rule, the glass's valence edge passes over one filled level for every 20 anions, which in oxides usually puts it 0.2 to 0.7 eV under the highest, and with nitrogen can put it further. Its conduction edge passes over up to as many empty levels that are spread over fewer than ten atoms.", "run_times": ["r²SCAN and HSE06 on the channel's crystal in our DFT code (8 atoms): 44 s on 16 vCPUs (Intel Xeon).", "melt, quench and vibrations of the glass with PET-MAD, 6 runs (114 atoms): 2,698 to 2,878 s each on 4 vCPUs (AMD EPYC).", "r²SCAN relaxation of the glass in our DFT code, 6 runs (114 atoms): 90 to 799 s each on 16 vCPUs (AMD EPYC, Intel Xeon).", "levels of the glass in our DFT code, once with HSE06 and twice with dielectric-dependent PBE0, 6 runs (114 atoms): 331 to 737 s each on 16 vCPUs (AMD EPYC, Intel Xeon).", "melt and quench of the insulator on the channel with PET-MAD, 10 runs (247 atoms): 568 to 1,208 s each on 16 vCPUs (AMD EPYC, Intel Xeon).", "r²SCAN relaxation of the stack in our DFT code, 10 runs (247 atoms): 283 to 828 s each on 16 vCPUs (Intel Xeon)."]}